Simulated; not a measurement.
{"material": "amorphous SiO₂/largely crystalline HfO₂ with an oxide layer of 75% Dy and 25% Cs", "family": "dipole layers between amorphous silica and largely crystalline hafnia", "design": {"dopant": "Dy", "codopant": "Cs", "share": 25}, "added_cations_1e14_per_cm2": {"Cs": 1.81, "Dy": 5.44}, "method": "Learned potentials made this structure. NEP89 quenched the two films, and PET-MAD relaxed them, and then, with every mass set to 25 u, melted the middle of the stack at 5000 K, held it at 3200 K for 4.5 ps, cooled it to 1400 K in 9 ps and then to 100 K, and relaxed it. r²SCAN in our DFT code at 500 eV (PAW, Γ point, dipole correction) then relaxed it for up to 12 steps, towards 0.12 eV/Å. Atoms tagged 0 stayed where the potentials put them, and those tagged 2 moved as one body. The undoped stacks' and crystalline oxides' values were calculated beforehand in our DFT code, with the same PAW files. A threshold shift is the vacuum step of a blank, which is the same stack with a layer of HfO₂, less this stack's. The learned potential is poor for open 4f shells, so it melted Y in place of Dy, and only the DFT relaxation tells the two apart. There Dy is trivalent, with its 4f electrons held in the core, so their levels are left out of the gap.", "check_against_measurements": "This method missed its check: for six elements, differences between mean shifts were 0.32 V off, where 0.25 was allowed and predicting no change gives 0.44. That supports a large change's direction, and not its size. The other quantities are unchecked. No measured shift was compared for Cs. Measured with Dy alone, in other stacks: about −0.25 V from a 1 nm cap, of which an unknown share reached the interface (Van Elshocht et al., Journal of Vacuum Science and Technology B 27, 209, 2009).", "limits": "There is no silicon channel, gate metal or fixed charge, and the layer was put at the interface by hand. The potentials have no explicit long-range electrostatics. PET-MAD's energies favour large dipoles more than r²SCAN's do, so it probably exaggerates differences between layers. The slab's free faces can set its gap. The melt's height is fixed by an assumed volume for each oxide, which the added thickness mostly repeats.", "note": "This is one small glass. Its step scatters from glass to glass by 0.6 to 1.2 V, depending on the layer, so only the mean of many is a prediction. A state's shares are as our DFT code divides it among the atoms, and another division would give other shares.", "caution": "Some of these results are doubtful; see the notes after them.", "zero_of_the_shifts": "The blank only adds HfO₂ to HfO₂, which should shift nothing, yet its vacuum step lies 0.26 ± 0.05 V from that of the stack with no layer, for an unknown cause. So the zero of these shifts is unsure by about that much, and those from the blank were mostly more negative than the measured ones.", "threshold_shift_of_all_cells_V": {"mean": -0.76, "standard_error": 0.079, "cells": 125, "mean_from_the_stack_with_no_layer": -0.489}, "r2SCAN": {"vacuum_step_hafnia_less_silica_eV": -1.63, "slab_gap_eV": 4.08, "highest_filled_state_shares": {"Si": 0.03, "O": 0.95, "Hf": 0.0, "Dy": 0.01, "Cs": 0.0}, "lowest_empty_state_shares": {"Si": 0.01, "O": 0.47, "Hf": 0.49, "Dy": 0.03, "Cs": 0.01}, "threshold_shift_V": 0.151, "largest_force_left_eV_per_angstrom": 0.094, "dopants": {"Cs": {"effective_coordination_number": 8.5, "oxygen_bond_angstrom": 3.199, "share_of_its_oxygens_on_Si": 0.59, "share_of_its_oxygens_on_Hf": 0.53}, "Dy": {"effective_coordination_number": 4.98, "oxygen_bond_angstrom": 2.259, "share_of_its_oxygens_on_Si": 0.52, "share_of_its_oxygens_on_Hf": 0.59}}, "Si_O_Si_bridges": 42, "oxygens_on_one_Si": 12, "O_O_bonds": 0}, "structure_from_the_learned_potentials": {"cell_angstrom": [10.5, 10.5, 29.0], "elements": "Si O Si O O O O O O Si O O Si O O O Si O O O Si O O O Si O O O O O Si O Si Si Si Si Si Si O O O O O Si Si O O O Si O O Si O Si Si O O Si O Si O O O O Si O O O O O Si O O Hf O O O O O O O O Hf Hf O Hf O O Hf O O O O O O O O O Hf Hf Hf Hf Hf Hf Hf O Hf O O O O O Hf Hf Hf Hf O O O Hf O O O Hf O O O Hf O O O O O Hf Hf O O O O Hf O Hf O O O Dy Dy Cs O O Dy O O O O O Cs Dy O Dy O Dy", "tags": "001010011000010001111111000001010000111000110110110101100110010001101110211221221112112121212112221212111221111211212211222211222212122112121221111111111111111111", "positions_angstrom": [[4.132, 8.754, 5.785], [2.688, 8.373, 5.083], [9.98, 8.781, 12.596], [7.721, 10.191, 6.146], [5.938, 8.199, 11.365], [3.812, 10.216, 6.393], [1.936, 1.716, 5.903], [3.767, 3.004, 10.0], [3.698, 8.901, 12.032], [5.612, 3.394, 6.497], [0.353, 2.418, 7.993], [10.269, 0.332, 6.499], [8.254, 7.881, 8.32], [9.225, 2.922, 10.154], [8.756, 3.938, 7.755], [3.432, 5.638, 8.203], [9.342, 2.672, 8.586], [1.529, 1.546, 10.54], [1.952, 6.931, 12.661], [6.148, 1.982, 10.238], [4.393, 7.694, 11.117], [5.87, 4.597, 10.384], [7.497, 1.835, 12.56], [1.519, 6.382, 9.972], [0.407, 1.832, 6.455], [3.043, 1.366, 8.172], [9.001, 9.326, 8.303], [4.945, 4.82, 6.073], [0.233, 7.231, 5.404], [10.376, 7.764, 11.421], [9.237, 6.753, 5.843], [3.687, 7.764, 9.672], [8.638, 3.799, 6.128], [2.546, 6.866, 8.828], [3.883, 5.871, 6.648], [1.753, 7.31, 5.93], [0.89, 6.482, 11.512], [1.974, 9.361, 16.884], [3.775, 0.362, 10.334], [9.83, 2.774, 5.627], [2.514, 5.866, 5.753], [5.71, 3.415, 8.101], [0.318, 2.204, 12.838], [1.024, 1.042, 12.027], [7.04, 8.724, 5.927], [5.111, 3.897, 12.85], [8.28, 8.659, 12.491], [8.46, 1.379, 8.108], [5.357, 3.26, 9.656], [7.337, 10.273, 10.725], [4.424, 7.41, 6.673], [7.442, 8.698, 11.039], [5.634, 8.903, 5.123], [5.611, 5.096, 11.908], [6.641, 1.062, 11.448], [9.16, 6.843, 7.466], [8.917, 5.226, 5.415], [2.942, 1.63, 9.73], [7.963, 7.676, 9.896], [3.354, 1.25, 6.604], [6.888, 8.104, 7.448], [0.107, 5.157, 11.926], [7.098, 3.296, 5.831], [4.581, 2.198, 6.092], [8.854, 0.055, 7.258], [0.039, 10.237, 12.08], [5.311, 0.566, 12.39], [1.863, 7.658, 7.55], [6.934, 5.796, 12.481], [4.406, 6.233, 11.785], [3.866, 0.027, 11.88], [8.114, 7.74, 5.18], [9.246, 1.401, 23.863], [4.65, 7.283, 16.438], [6.629, 6.819, 18.906], [6.437, 1.399, 23.913], [9.247, 4.904, 23.86], [5.634, 0.348, 19.075], [1.507, 3.15, 22.101], [4.003, 8.4, 23.864], [1.224, 5.892, 17.643], [2.537, 8.48, 20.198], [7.91, 4.992, 15.955], [0.041, 10.148, 23.49], [8.105, 8.471, 20.242], [3.147, 1.528, 16.56], [3.997, 1.406, 23.859], [2.75, 5.251, 20.279], [7.875, 1.401, 22.39], [3.768, 6.765, 18.327], [4.038, 6.649, 21.904], [9.373, 3.104, 18.196], [9.253, 8.402, 23.863], [3.029, 10.159, 17.862], [2.513, 0.487, 12.708], [3.994, 4.904, 23.864], [6.436, 4.899, 23.914], [4.032, 3.157, 21.904], [0.474, 4.032, 17.351], [5.291, 6.65, 23.49], [4.945, 6.407, 19.902], [2.626, 4.901, 22.388], [3.321, 3.27, 19.706], [8.533, 6.486, 19.549], [1.819, 6.778, 19.333], [6.757, 3.151, 22.1], [0.044, 6.65, 23.485], [8.382, 6.926, 15.139], [7.97, 3.895, 14.291], [8.105, 1.672, 20.223], [0.244, 0.708, 19.64], [9.283, 3.149, 21.906], [9.983, 2.453, 19.963], [3.905, 10.106, 19.787], [7.874, 4.901, 22.389], [6.656, 9.149, 18.755], [9.286, 10.149, 21.906], [1.188, 4.901, 23.911], [8.033, 4.721, 20.251], [9.842, 9.487, 19.424], [1.187, 1.399, 23.917], [6.444, 8.402, 23.915], [6.761, 10.149, 22.098], [5.287, 3.151, 23.488], [8.916, 6.03, 17.677], [8.478, 9.784, 18.078], [6.762, 6.652, 22.103], [5.294, 10.149, 23.488], [1.51, 10.151, 22.101], [4.037, 10.147, 21.907], [1.984, 10.403, 15.631], [9.287, 6.652, 21.903], [10.076, 4.842, 15.745], [2.63, 8.402, 22.39], [2.623, 1.401, 22.39], [3.995, 2.549, 18.04], [2.485, 7.956, 16.18], [1.513, 6.652, 22.096], [1.609, 2.752, 16.364], [0.037, 3.149, 23.49], [1.279, 3.41, 19.219], [7.879, 8.401, 22.391], [1.194, 8.399, 23.913], [5.763, 8.71, 17.034], [5.172, 8.506, 20.074], [9.174, 3.578, 12.207], [2.478, 8.577, 13.952], [9.576, 0.967, 15.596], [5.169, 4.377, 19.695], [4.402, 1.854, 15.191], [6.691, 7.321, 13.932], [0.564, 8.992, 17.58], [2.985, 1.374, 20.327], [5.99, 5.984, 15.719], [4.557, 7.95, 14.536], [0.076, 8.53, 14.083], [2.346, 4.163, 13.735], [10.269, 7.062, 16.128], [6.946, 3.48, 16.845], [6.158, 2.693, 14.235], [10.43, 7.465, 19.605], [6.846, 3.054, 18.954]]}, "structure_after_r2SCAN": {"cell_angstrom": [10.5, 10.5, 29.0], "elements": "Si O Si O O O O O O Si O O Si O O O Si O O O Si O O O Si O O O O O Si O Si Si Si Si Si Si O O O O O Si Si O O O Si O O Si O Si Si O O Si O Si O O O O Si O O O O O Si O O Hf O O O O O O O O Hf Hf O Hf O O Hf O O O O O O O O O Hf Hf Hf Hf Hf Hf Hf O Hf O O O O O Hf Hf Hf Hf O O O Hf O O O Hf O O O Hf O O O O O Hf Hf O O O O Hf O Hf O O O Dy Dy Cs O O Dy O O O O O Cs Dy O Dy O Dy", "tags": "001010011000010001111111000001010000111000110110110101100110010001101110211221221112112121212112221212111221111211212211222211222212122112121221111111111111111111", "positions_angstrom": [[4.132, 8.754, 5.785], [2.688, 8.373, 5.083], [10.016, 8.679, 12.527], [7.721, 10.191, 6.146], [5.964, 8.183, 11.332], [3.812, 10.216, 6.393], [1.936, 1.716, 5.903], [3.819, 2.97, 10.03], [3.73, 8.865, 11.97], [5.612, 3.394, 6.497], [0.353, 2.418, 7.993], [10.269, 0.332, 6.499], [8.254, 7.881, 8.32], [9.226, 2.88, 10.151], [8.756, 3.938, 7.755], [3.432, 5.638, 8.203], [9.342, 2.672, 8.586], [1.567, 1.501, 10.522], [1.987, 6.85, 12.552], [6.21, 1.961, 10.236], [4.432, 7.643, 11.092], [5.937, 4.57, 10.363], [7.57, 1.71, 12.571], [1.503, 6.325, 9.911], [0.407, 1.832, 6.455], [3.043, 1.366, 8.172], [9.001, 9.326, 8.303], [4.945, 4.82, 6.073], [0.233, 7.231, 5.404], [10.347, 7.64, 11.361], [9.237, 6.753, 5.843], [3.69, 7.742, 9.667], [8.638, 3.799, 6.128], [2.546, 6.866, 8.828], [3.883, 5.871, 6.648], [1.753, 7.31, 5.93], [0.899, 6.389, 11.441], [2.03, 9.133, 16.696], [3.823, 0.331, 10.288], [9.83, 2.774, 5.627], [2.514, 5.866, 5.753], [5.71, 3.415, 8.101], [0.348, 2.08, 12.827], [1.084, 0.955, 11.996], [7.04, 8.724, 5.927], [5.245, 3.865, 12.833], [8.318, 8.64, 12.457], [8.46, 1.379, 8.108], [5.405, 3.234, 9.659], [7.386, 10.236, 10.67], [4.424, 7.41, 6.673], [7.466, 8.669, 11.009], [5.634, 8.903, 5.123], [5.705, 5.074, 11.887], [6.701, 1.011, 11.423], [9.16, 6.843, 7.466], [8.917, 5.226, 5.415], [2.983, 1.608, 9.727], [7.982, 7.636, 9.885], [3.354, 1.25, 6.604], [6.888, 8.104, 7.448], [0.177, 5.043, 11.866], [7.098, 3.296, 5.831], [4.581, 2.198, 6.092], [8.854, 0.055, 7.258], [0.152, 10.108, 12.027], [5.373, 0.487, 12.334], [1.863, 7.658, 7.55], [7.016, 5.823, 12.412], [4.469, 6.18, 11.748], [3.922, -0.018, 11.832], [8.114, 7.74, 5.18], [9.356, 1.061, 23.559], [4.682, 7.042, 16.196], [6.77, 6.48, 18.606], [6.547, 1.058, 23.609], [9.357, 4.563, 23.557], [5.759, 0.045, 18.772], [1.617, 2.81, 21.798], [4.112, 8.059, 23.56], [1.343, 5.621, 17.37], [2.666, 8.166, 19.907], [7.975, 4.868, 15.771], [0.151, 9.808, 23.186], [8.199, 8.147, 19.962], [3.171, 1.299, 16.286], [4.107, 1.066, 23.555], [2.825, 4.916, 19.985], [7.984, 1.06, 22.086], [3.872, 6.471, 18.065], [4.148, 6.309, 21.6], [9.398, 2.791, 17.831], [9.363, 8.062, 23.56], [3.149, 9.897, 17.604], [2.575, 0.441, 12.664], [4.104, 4.563, 23.561], [6.546, 4.559, 23.61], [4.142, 2.817, 21.6], [0.5, 3.809, 17.047], [5.401, 6.31, 23.186], [5.08, 6.091, 19.607], [2.736, 4.561, 22.084], [3.383, 2.95, 19.408], [8.66, 6.157, 19.313], [1.922, 6.47, 19.069], [6.867, 2.81, 21.797], [0.154, 6.31, 23.182], [8.413, 6.827, 15.121], [8.038, 3.858, 14.104], [8.17, 1.35, 19.912], [0.312, 0.448, 19.365], [9.393, 2.809, 21.603], [10.011, 2.186, 19.619], [4.041, 9.796, 19.502], [7.984, 4.56, 22.086], [6.782, 8.842, 18.462], [9.396, 9.808, 21.602], [1.298, 4.561, 23.607], [8.163, 4.361, 19.95], [9.935, 9.205, 19.201], [1.297, 1.059, 23.613], [6.553, 8.062, 23.612], [6.87, 9.809, 21.794], [5.396, 2.81, 23.184], [9.117, 5.655, 17.484], [8.592, 9.497, 17.828], [6.872, 6.311, 21.799], [5.404, 9.808, 23.184], [1.62, 9.81, 21.798], [4.147, 9.807, 21.603], [1.973, 10.186, 15.454], [9.397, 6.312, 21.6], [10.177, 4.688, 15.437], [2.739, 8.061, 22.086], [2.733, 1.061, 22.087], [4.109, 2.266, 17.758], [2.507, 7.728, 15.979], [1.623, 6.312, 21.792], [1.678, 2.565, 16.08], [0.147, 2.809, 23.186], [1.32, 3.126, 18.909], [7.989, 8.06, 22.087], [1.304, 8.059, 23.609], [5.898, 8.418, 16.735], [5.302, 8.186, 19.772], [9.253, 3.487, 12.201], [2.507, 8.488, 13.813], [9.544, 0.696, 15.371], [5.256, 4.059, 19.408], [4.419, 1.591, 14.929], [6.762, 7.309, 13.866], [0.652, 8.742, 17.421], [3.092, 1.051, 20.023], [6.019, 5.773, 15.477], [4.583, 7.808, 14.354], [0.099, 8.37, 14.003], [2.464, 4.062, 13.543], [10.408, 6.854, 15.916], [6.926, 3.249, 16.495], [6.234, 2.608, 14.23], [10.538, 7.164, 19.365], [6.869, 2.7, 18.609]]}, "notes_on_the_results": {"known_limit": "Where our DFT code holds a lanthanide's 4f shell in the core, it uses pslibrary's PAW files with an added f projector. That projector was set by agreement with VASP, so a repeat in VASP isn't wholly independent. "}, "run_times": ["melt and quench of 2 cells with the learned potential PET-MAD, 64 runs (162 atoms): 1,912 to 5,877 s each on 4 vCPUs (AMD EPYC, Intel Xeon).", "r²SCAN relaxation in our DFT code, 126 runs (162 atoms): 134 to 1,678 s each on 16 vCPUs (AMD EPYC, Intel Xeon).", "HSE06 single point in our DFT code, 4 runs (162 atoms): 499 to 772 s each on 16 vCPUs (AMD EPYC)."]}